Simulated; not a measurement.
{"formula": "RhSi", "space_group": "P2_1/c", "property": "relaxed structure and ground state", "method": {"name": "SCAN", "program": "VASP 6.6.1", "in_general": "The crystal is relaxed with density functional theory in VASP, a plane-wave PAW code, using SCAN, a meta-GGA functional, with spin. DFT starts from a learned potential's guess (PET-MAD or PET-OMat) where that lies near the starting structure, and from the starting structure too where the guess goes far. A few collinear magnetic orders are tried wherever a moment survives, and the relaxation keeps the starting symmetry unless such an order lowers it. All this is at 0 K, for perfectly ordered crystals, without zero-point energy, spin–orbit coupling, a Hubbard U or long-range dispersion forces. VASP gives the energies, forces and stresses, and our own optimiser moves the atoms and the cell, with the stress corrected for the finite cutoff."}, "values": {"volume_Å3_per_atom": 12.89, "density_g_per_cm3": 8.44, "formation_energy_eV_per_atom": -0.905, "band_gap_eV": 0.0, "magnetic_order": "none"}, "structure": {"cell": {"a": 4.548, "b": 4.561, "c": 5.528, "beta": 115.96}, "sites": [["Rh", "4e", 0.2006, 0.1469, 0.3849], ["Si", "4e", 0.2873, 0.6489, 0.564]], "relaxed_in": "SCAN", "starting_structure": "a measured one from the Crystallography Open Database", "before_relaxation": {"space_group": "P2_1/c", "cell": {"a": 4.588, "b": 4.568, "c": 5.535, "beta": 115.92}, "sites": [["Rh", "4e", 0.1994, 0.1499, 0.3994], ["Si", "4e", 0.303, 0.638, 0.606]]}}, "measured": ["Measured at an unlisted temperature: a = 4.588 Å, b = 4.568 Å, c = 5.535 Å and β = 115.92° (Schellenberg et al., Journal of the Less-Common Metals 109, 261, 1985; COD 1540903). The relaxed volume is 1.2% smaller. In the measured cell, the relaxed fractional coordinates put every atom within 0.22 Å of its measured place."], "notes_on_the_results": {"notes": ["Relaxed RhSi: space group P2_1/c, 8 atoms in the primitive cell, 12.89 Å³ per atom, 8.44 g/cm³", "Neighbours: Rh has 7 Si (6 at 2.39 to 2.53 and 1 at 2.91 Å) and 6 Rh at 2.79 to 2.96 Å. Si has 7 Rh (6 at 2.39 to 2.53 and 1 at 2.91 Å) and 4 Si (1 at 2.70, 1 at 2.75 and 2 at 2.91 Å).", "DFT ends in this structure both from the starting structure and from a learned potential's guess.", "Formation energy: −0.905 eV per atom, from fcc Rh (space group Fm-3m) and Si (space group Fd-3m).", "Magnetism: no moments. No lower state came from starting with parallel spins.", "Band gap (SCAN): none, as the valence and conduction bands overlap, by at least 0.39 eV. The density of states at the Fermi level, averaged over about 0.1 eV, is 0.06 per eV per atom."]}, "run_times": {"this_calculation": ["VASP, SCAN single point, 4 runs (8 atoms, light settings): from 1.7 min (48 k-points, spin-polarised) to 4.8 min (252 k-points, spin-polarised) on 4 vCPUs (AMD EPYC), summing to 10 min.", "VASP, SCAN single point (8 atoms, 420 k-points): 94 s on 16 vCPUs (AMD EPYC).", "The learned potential PET-OMat, finite-difference Hessian to precondition DFT's relaxation, 3 runs (8 atoms): 10 to 13 s each on 4 vCPUs (AMD EPYC), summing to 34 s.", "VASP, SCAN relaxation, 2 runs (8 atoms): 91 s (72 k-points, 3 steps) and 3.8 min (192 k-points, 4 steps) on 16 vCPUs (AMD EPYC).", "VASP, SCAN relaxation (8 atoms, 48 k-points, 6 steps): 4.9 min on 4 vCPUs (AMD EPYC).", "VASP, SCAN single point with band energies (8 atoms, 420 k-points, bands at 1,469 k-points): 21 min on 16 vCPUs (Intel Xeon).", "Together these used 8.4 vCPU-hours."]}}